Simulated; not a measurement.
{"formula": "Mg7Au2Sn", "space_group": "I4/mmm", "property": "plasma frequency and Fermi velocity", "method": {"name": "r²SCAN", "program": "The DFT code and BoltzTraP2 26.3.1", "known_error": "In our tests on 28 metals, its plasma frequencies missed the measured ones by 13% in the median and were mostly too high, most of all in the magnets Fe and FeSn, at 1.7 and 2.6 times the measured."}, "notes": ["BoltzTraP2 interpolated the bands from 244 irreducible k-points. The sums over the Fermi surface are at 300 K, without spin–orbit coupling. The plasma frequency is Drude's, unscreened. All electrons are taken to have one mean free path λ, which isn't calculated. Correlations that make electrons heavier are left out."], "structure": {"cell": {"a": 4.562, "c": 20.881}, "sites": [["Mg", "2a", 0, 0, 0], ["Mg", "4d", 0, 0.5, 0.25], ["Mg", "8g", 0, 0.5, 0.1022], ["Au", "4e", 0, 0, 0.1709], ["Sn", "2b", 0, 0, 0.5]], "relaxed_in": "r²SCAN", "starting_structure": "a calculated one from the Alexandria database"}, "values": {"plasma_frequency_eV": 5.56, "rms_fermi_velocity_1e5_m_per_s": 9.43, "resistivity_times_mean_free_path_1e-16_ohm_m2": 15.4, "lowest_plasma_frequency_eV": 5.13, "highest_plasma_frequency_eV": 5.77, "resistivity_times_mean_free_path_along_best_axis_1e-16_ohm_m2": 14.2, "resistivity_times_mean_free_path_along_worst_axis_1e-16_ohm_m2": 18.5}, "ground_state": {"method": "r²SCAN", "program": "dft", "energy_above_hull_meV_per_atom": 40, "magnetic_order": "none"}, "notes_on_the_results": {"notes": ["The plasma frequency is 5.77 eV in the ab plane and 5.13 along c, with a root mean square of 5.56. On their own k-mesh, these sums have 0.29 states per eV and atom at the Fermi level.", "The resistivity times λ is 14.2 × 10⁻¹⁶ Ω m² in the ab plane and 18.5 along c, with a harmonic mean of 15.4."]}, "run_times": {"this_property": ["r²SCAN single point with band energies (10 atoms, 243 k-points, bands at 46 k-points): 14 s on 4 vCPUs (AMD EPYC).", "r²SCAN single point with band energies, 4 runs (10 atoms, 243 k-points): from 8 s (bands at 108 k-points) to 13 s (bands at 320 k-points) on 16 vCPUs (AMD EPYC), summing to 41 s.", "BoltzTraP2, band interpolation and Boltzmann transport, 3 runs (10 atoms, 5 bands): from 11 s (46 irreducible k-points) to 13 s (244 irreducible k-points) on 4 vCPUs (AMD EPYC), summing to 36 s.", "Together these used 14 vCPU-minutes."]}}